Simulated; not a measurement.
{"formula": "BaMn2F6", "space_group": "P-31m", "property": "relaxed structure and formation energy", "method": {"name": "r²SCAN+U (U = 1.7 eV on Mn)", "program": "dft", "known_error": "On oxides and halides with a U in our tests, it missed measured formation enthalpies by 0.03 eV per atom and volumes by 1% on average. Its competing phases and elements may have used any of our builds. Put on one zero, their energies agreed within 0.13 meV per atom in nine of ten, but about one magnetic run in fifty ended in another state."}, "notes": ["The hull is built from a list of measured and predicted phases of these elements, in the same method. Most of those were relaxed by a learned potential and then loosely by DFT, which in a few left the potential's cell as it was.", "The energies of the metals with a U, and of O₂, F₂ and Cl₂, each have a shift that is fitted to measured formation enthalpies.", "In our tests on fluorides of Cr and Co, the method favoured the metal's higher valence by about 0.2 eV per metal atom, which bears on the energy above the hull.", "The formation energy is relative to bcc Ba, Mn's fitted energy and F₂'s fitted energy.", "Our list of phases has no other structure of this formula, so none was compared.", "In our tests on five chlorides and bromides, the gap in r²SCAN with a U was up to 1.5 eV too narrow. We have tested no fluoride, whose gap may be several eV too narrow.", "r²SCAN+U can choose the wrong magnetic order, or give one to a crystal that really has none."], "caution": "Some of these results are doubtful; see the notes after them.", "structure": {"cell": {"a": 5.602, "c": 5.535}, "sites": [["Ba", "1a", 0, 0, 0], ["Mn", "2d", "1/3", "2/3", 0.5], ["F", "6k", 0.3701, 0, 0.2901]], "relaxed_in": "r²SCAN+U (U = 1.7 eV on Mn)", "before_relaxation": {"source": "a calculated one from the Alexandria database", "space_group": "P-31m", "cell": {"a": 5.688, "c": 5.579}, "sites": [["Ba", "1a", 0, 0, 0], ["Mn", "2d", "1/3", "2/3", 0.5], ["F", "6k", 0.3697, 0, 0.2901]]}}, "values": {"formation_energy_eV_per_atom": -3.346, "energy_above_hull_meV_per_atom": 26, "band_gap_eV": 3.42, "gap_is_direct": false, "least_direct_gap_eV": 3.61, "density_g_per_cm3": 3.99, "volume_Å3_per_atom": 16.72, "magnetic_order": "ferromagnetic", "kind_of_order_is_decided_in_this_method": false, "net_moment_μB_per_formula_unit": 10.0, "dimensions_of_bonding": 3, "is_polar": false, "nearest_neighbours_Å": {"Mn–F": 2.12, "Ba–F": 2.62}, "neighbours": {"Ba": "6 F at 2.62 Å [BaF₆ octahedron, angles 86 to 94°]", "Mn": "6 F at 2.12 Å [MnF₆ octahedron, angles 81 to 95°]", "F": "2 Mn at 2.12 Å (99° apart) and 1 Ba at 2.62 Å"}, "shortest_distances_of_other_pairs_Å": {"Mn–Mn": 3.23}, "lowest_mixture_of_other_formulas": [{"formula": "BaMnF4", "space_group": "Cmc2_1", "share_of_atoms": 0.667, "formation_energy_eV_per_atom": -3.58, "structure_is_from": "the Materials Project"}, {"formula": "MnF2", "space_group": "P4_2/mnm", "share_of_atoms": 0.333, "formation_energy_eV_per_atom": -2.953, "structure_is_from": "the Materials Project"}], "energy_above_that_mixture_meV_per_atom": 26}, "notes_on_the_results": {"notes": ["A learned potential took the relaxation's first steps, and DFT finished it. Its relaxation looked for no distortion of lower symmetry, except any that an order of spins or orbitals brings. A separate calculation of its harmonic phonons, in the same method, gave an imaginary mode. That may mean that the crystal would distort at 0 K, but in a metal or a magnet it can also be only an error of that calculation. These values are for the structure as given.", "Through its 6 F, Ba shares corners with 12 Mn. Through its 6 F, Mn shares edges with 3 Mn, and corners with 6 Ba.", "The relaxed crystal is itself among the listed phases, one from Alexandria.", "The magnetic order is undecided, since the lowest states are too close to rank with confidence.", "The gap depends on the order: in r²SCAN+U and on the same k-points, another state, with opposed spins and no net moment, has a gap that is 0.25 eV wider.", "Occupations of the d shells' natural orbitals, out of 1 for each spin, with U = 1.7 eV on Mn: Mn, majority 1.00 × 5 and minority 0.07 × 2, 0.03 × 2, 0.02.", "The band gap is indirect, from a point near k = (0.67, −0.33, 0.12) to Γ. Both edges of the gap belong to the majority spin. The least direct gap within one spin lies at Γ. Here k is in the reciprocal axes of the conventional cell."]}, "run_times": {"relaxation_and_ground_state": ["The learned potential PET-OMat, first guess at the structure, which DFT may not use (9 atoms): 8 s on 4 vCPUs (AMD EPYC).", "r²SCAN+U single point, 11 runs (spin-polarised): from 7 s (9 atoms, 4×4×4 k-mesh) to 19 s (9 atoms, 384 k-points) on 4 vCPUs (AMD EPYC), summing to 2.0 min.", "r²SCAN+U single point, 3 runs (spin-polarised): from 10 s (36 atoms, 16 k-points, light settings) to 35 s (36 atoms, 96 k-points) on 16 vCPUs (AMD EPYC), summing to 59 s.", "r²SCAN+U relaxation (9 atoms, 4×4×4 k-mesh, spin-polarised, 5 steps): 10 s on 4 vCPUs (AMD EPYC).", "r²SCAN+U single point with band energies (9 atoms, 384 k-points, bands at 67 k-points, spin-polarised): 14 s on 16 vCPUs (AMD EPYC).", "r²SCAN+U single point with band energies, 2 runs (9 atoms, 384 k-points, spin-polarised): 20 s (bands at 15 k-points) and 24 s (bands at 12 k-points) on 4 vCPUs (AMD EPYC).", "Together these used 32 vCPU-minutes."]}}